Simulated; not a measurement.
{"formula": "NaCuCdS2", "space_group": "P3m1", "property": "spin–orbit splittings at the band edges", "method": {"name": "r²SCAN with spin–orbit coupling", "program": "dft", "known_error": "In our tests on 11 semiconductors with no atom heavier than tellurium, r²SCAN's split-off energies were typically 5% under the measured ones (in Carrier and Wei, arXiv:cond-mat/0403409), while its gaps are usually too narrow, and its spin splittings have had only one test against measurement (Sakano et al., arXiv:1205.3005)."}, "notes": ["The bands, and so the gap, were made self-consistent with spin–orbit coupling, with no atom moved.", "The remaining notes are on the crystal's structure and ground state.", "r²SCAN puts Cu's and Ag's filled d levels too high, so such a compound's gap is typically 0.6 to 1.1 eV too narrow, and can close."], "structure": {"cell": {"a": 3.956, "c": 7.386}, "sites": [["Na", "1a", 0, 0, 0], ["Cu", "1b", "1/3", "2/3", 0.2802], ["Cd", "1c", "2/3", "1/3", 0.605], ["S", "1b", "1/3", "2/3", 0.7616], ["S", "1c", "2/3", "1/3", 0.2609]], "relaxed_in": "r²SCAN", "starting_structure": "a calculated one, made by putting other elements into a structure from the Materials Project or the Crystallography Open Database and relaxing it with the learned potential PET-OMat"}, "values": {"r²SCAN_gap_without_the_coupling_eV": 0.44, "r²SCAN_gap_with_the_coupling_eV": 0.39, "valence_top_at": "Γ", "conduction_bottom_at": "Γ", "valence_spin_splitting_meV": 0, "valence_spin_splitting_coefficient_α_eV_Å": "under 0.05", "conduction_spin_splitting_meV": 0, "conduction_spin_splitting_coefficient_α_eV_Å": "under 0.05"}, "ground_state": {"method": "r²SCAN", "program": "dft", "energy_above_hull_meV_per_atom": 12, "magnetic_order": "none"}, "notes_on_the_results": {"notes": ["Without the coupling, neither edge is a threefold level that lies clear of the other bands, so no split-off energy is given.", "Spins at the valence edge: the band's two branches lie within 1 meV of each other. Near Γ they have no splitting that is linear in k, or one with a coefficient under 0.05 eV Å. The fit gives about 0.021, which is too small to be resolved here.", "Spins at the conduction edge: the band's two branches lie within 1 meV of each other. Near Γ they have no splitting that is linear in k, or one with a coefficient under 0.05 eV Å. The fit gives about 0.024, which is too small to be resolved here."]}, "run_times": {"this_property": ["r²SCAN+SOC single point with band energies (5 atoms, 196 k-points, with a search for the band edges over many further k-points): 13 s on 16 vCPUs (Intel Xeon)."]}}